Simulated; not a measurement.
{"material": "amorphous SiO₂/largely crystalline HfO₂ with an oxide layer of 75% Al and 25% Ho", "family": "dipole layers between amorphous silica and largely crystalline hafnia", "design": {"dopant": "Al", "codopant": "Ho", "share": 25}, "added_cations_1e14_per_cm2": {"Al": 5.44, "Ho": 1.81}, "method": "Learned potentials made this structure. NEP89 quenched the two films, and PET-MAD relaxed them, and then, with every mass set to 25 u, melted the middle of the stack at 5000 K, held it at 3200 K for 4.5 ps, cooled it to 1400 K in 9 ps and then to 100 K, and relaxed it. r²SCAN in our DFT code at 500 eV (PAW, Γ point, dipole correction) then relaxed it for up to 12 steps, towards 0.12 eV/Å. Atoms tagged 0 stayed where the potentials put them, and those tagged 2 moved as one body. The undoped stacks' and crystalline oxides' values were calculated beforehand in our DFT code, with the same PAW files. A threshold shift is the vacuum step of a blank, which is the same stack with a layer of HfO₂, less this stack's. The learned potential is poor for open 4f shells, so it melted Y in place of Ho, and only the DFT relaxation tells the two apart. There Ho is trivalent, with its 4f electrons held in the core, so their levels are left out of the gap.", "check_against_measurements": "This method missed its check: for six elements, differences between mean shifts were 0.32 V off, where 0.25 was allowed and predicting no change gives 0.44. That supports a large change's direction, and not its size. The other quantities are unchecked. Measured with Al alone, in other stacks: +40 mV for each 10¹⁴/cm² (Suarez-Segovia et al., IEEE Electron Device Letters), and +0.12 V for 0.56 nm of its oxide (Zheng et al., IEEE Transactions on Electron Devices, 2022). No measured shift was compared for Ho.", "limits": "There is no silicon channel, gate metal or fixed charge, and the layer was put at the interface by hand. The potentials have no explicit long-range electrostatics. PET-MAD's energies favour large dipoles more than r²SCAN's do, so it probably exaggerates differences between layers. The slab's free faces can set its gap. The melt's height is fixed by an assumed volume for each oxide, which the added thickness mostly repeats.", "note": "This is one small glass. Its step scatters from glass to glass by 0.6 to 1.2 V, depending on the layer, so only the mean of many is a prediction. A state's shares are as our DFT code divides it among the atoms, and another division would give other shares.", "caution": "Some of these results are doubtful; see the notes after them.", "zero_of_the_shifts": "The blank only adds HfO₂ to HfO₂, which should shift nothing, yet its vacuum step lies 0.26 ± 0.05 V from that of the stack with no layer, for an unknown cause. So the zero of these shifts is unsure by about that much, and those from the blank were mostly more negative than the measured ones.", "threshold_shift_of_all_cells_V": {"mean": 0.084, "standard_error": 0.072, "cells": 127, "mean_from_the_stack_with_no_layer": 0.348}, "r2SCAN": {"vacuum_step_hafnia_less_silica_eV": -1.675, "slab_gap_eV": 4.334, "highest_filled_state_shares": {"O": 0.95, "Si": 0.0, "Hf": 0.04, "Ho": 0.0, "Al": 0.0}, "lowest_empty_state_shares": {"O": 0.37, "Si": 0.0, "Hf": 0.62, "Ho": 0.0, "Al": 0.01}, "threshold_shift_V": 0.26, "largest_force_left_eV_per_angstrom": 0.093, "dopants": {"Al": {"effective_coordination_number": 4.45, "oxygen_bond_angstrom": 1.823, "share_of_its_oxygens_on_Si": 0.22, "share_of_its_oxygens_on_Hf": 0.78}, "Ho": {"effective_coordination_number": 5.66, "oxygen_bond_angstrom": 2.23, "share_of_its_oxygens_on_Si": 0.33, "share_of_its_oxygens_on_Hf": 0.44}}, "Si_O_Si_bridges": 43, "oxygens_on_one_Si": 10, "O_O_bonds": 0}, "structure_from_the_learned_potentials": {"cell_angstrom": [10.5, 10.5, 29.0], "elements": "O O O O O Si Si O Si Si Si O Si Si O O O Si O Si Si O O Si Si Si O O O O O Si O O O O O O O O Si O O O Si O O O O O O O O Si O O O Si Si O Si Si Si O Si O Si O O O O O Hf O O O Hf O Hf O O O O O O O Hf O O O Hf Hf O O O O Hf O O O O O O Hf Hf O Hf O Hf O O Hf O O Hf Hf O O Hf O Hf O Hf O Hf O Hf O O Hf O Hf O O Hf O O O O O O O Hf Hf O O O Ho O O Al Al O Al Al O Al O O O O Al O Ho", "tags": "10101100000011110010110100110001001100111010000101011100101101001011011021122222121211221221222121211111111222211122211221121112221212122121121111111111111111111111", "positions_angstrom": [[9.885, 7.595, 10.922], [6.463, 9.793, 5.479], [8.455, 5.995, 12.518], [7.145, 3.904, 5.859], [5.814, 6.423, 12.78], [9.368, 0.79, 9.253], [5.062, 9.721, 6.317], [4.737, 3.018, 6.403], [2.286, 0.317, 6.396], [1.471, 7.931, 7.665], [6.609, 5.971, 8.752], [3.157, 4.156, 8.133], [1.924, 5.086, 12.355], [9.84, 6.94, 12.391], [1.294, 8.171, 9.259], [1.82, 3.712, 13.259], [5.326, 6.929, 8.377], [5.747, 4.28, 6.594], [3.184, 5.954, 12.905], [3.699, 2.698, 7.592], [0.446, 8.791, 10.502], [4.844, 2.561, 11.439], [3.79, 0.089, 5.76], [6.086, 2.884, 12.418], [8.681, 3.822, 6.427], [6.807, 9.943, 8.746], [10.025, 10.049, 10.018], [4.201, 8.069, 11.424], [4.597, 8.189, 6.207], [6.177, 4.528, 8.145], [0.676, 4.201, 8.771], [3.962, 1.772, 10.312], [8.748, 3.639, 8.047], [8.982, 10.395, 5.539], [0.565, 5.892, 12.618], [6.891, 5.986, 10.317], [1.889, 9.407, 7.108], [8.011, 6.479, 8.031], [9.777, 2.196, 9.967], [7.732, 0.707, 9.222], [2.14, 3.959, 9.456], [4.516, 2.015, 8.811], [4.311, 3.944, 17.845], [9.978, 0.842, 7.756], [9.97, 1.032, 6.14], [5.452, 10.163, 7.856], [8.366, 7.775, 5.716], [2.481, 2.492, 10.164], [2.732, 6.909, 7.413], [1.334, 9.19, 11.77], [0.962, 0.732, 5.532], [2.558, 4.954, 16.082], [0.601, 3.032, 15.75], [4.36, 7.064, 12.682], [9.45, 2.54, 5.78], [2.49, 1.681, 7.27], [5.454, 9.82, 12.79], [7.912, 9.303, 6.058], [5.012, 9.51, 11.266], [6.223, 9.331, 10.159], [9.066, 6.73, 6.771], [7.918, 5.136, 11.218], [4.341, 6.862, 7.068], [4.889, 5.607, 6.163], [1.637, 2.712, 14.518], [9.337, 5.275, 6.089], [9.735, 3.672, 9.305], [4.008, 0.199, 10.714], [0.046, 7.358, 7.101], [2.222, 4.923, 10.766], [9.245, 4.737, 10.404], [7.828, 9.237, 7.691], [9.566, 9.473, 21.981], [1.71, 2.955, 18.744], [5.708, 3.73, 13.766], [0.179, 0.723, 21.702], [6.898, 7.722, 23.072], [5.746, 2.472, 23.512], [4.307, 2.471, 21.992], [2.938, 9.464, 23.454], [6.723, 8.169, 18.572], [0.494, 5.973, 23.517], [5.73, 9.518, 15.914], [5.747, 5.976, 23.512], [8.76, 1.398, 15.502], [9.465, 2.457, 19.944], [6.899, 4.223, 23.077], [2.937, 5.967, 23.465], [4.144, 9.267, 19.7], [0.18, 4.221, 21.705], [9.564, 2.473, 21.984], [3.217, 6.843, 15.759], [2.901, 0.721, 21.507], [5.427, 4.221, 21.696], [2.938, 2.463, 23.47], [7.757, 5.698, 18.139], [9.565, 5.973, 21.98], [4.023, 2.326, 19.815], [0.495, 2.47, 23.521], [9.477, 5.947, 19.946], [1.568, 9.51, 18.939], [3.138, 2.545, 15.295], [0.081, 9.801, 15.91], [0.839, 4.443, 17.241], [2.861, 7.748, 19.34], [7.82, 6.616, 15.546], [8.373, 0.859, 19.337], [5.428, 7.719, 21.686], [4.31, 5.969, 21.991], [2.904, 7.709, 21.506], [8.185, 2.476, 23.449], [8.462, 7.595, 19.228], [7.831, 4.126, 15.307], [3.715, 7.846, 17.462], [1.647, 7.718, 23.091], [1.645, 4.218, 23.097], [8.154, 4.223, 21.493], [9.737, 0.662, 17.893], [6.577, 5.567, 14.396], [8.154, 0.727, 21.492], [6.895, 0.723, 23.075], [9.797, 8.128, 17.844], [2.41, 1.013, 19.04], [8.186, 9.473, 23.442], [5.437, 2.217, 18.269], [4.044, 6.11, 19.896], [7.173, 2.273, 14.98], [2.902, 4.21, 21.513], [0.496, 9.47, 23.519], [4.311, 9.469, 21.983], [6.536, 0.44, 18.444], [1.647, 0.719, 23.093], [3.964, 0.723, 17.668], [0.182, 7.723, 21.697], [8.486, 4.23, 19.368], [5.747, 9.473, 23.505], [8.186, 5.976, 23.444], [9.08, 9.518, 19.892], [8.156, 7.72, 21.49], [5.592, 2.53, 16.26], [9.433, 3.835, 17.655], [5.425, 0.723, 21.69], [3.102, 4.364, 19.402], [5.383, 9.311, 17.855], [1.08, 1.216, 14.266], [3.33, 10.253, 14.831], [1.58, 7.681, 15.229], [9.738, 7.735, 15.634], [9.87, 8.089, 13.506], [7.185, 3.787, 11.647], [3.059, 0.904, 16.083], [4.872, 9.505, 14.401], [4.963, 5.497, 15.555], [8.524, 5.188, 16.594], [4.182, 3.931, 16.037], [1.596, 0.897, 17.079], [0.193, 9.659, 17.761], [10.212, 5.748, 16.297], [4.183, 7.847, 14.155], [1.814, 5.745, 18.637], [6.87, 1.653, 13.111], [10.394, 1.153, 16.094], [7.028, 2.824, 19.2], [1.322, 9.512, 13.875]]}, "structure_after_r2SCAN": {"cell_angstrom": [10.5, 10.5, 29.0], "elements": "O O O O O Si Si O Si Si Si O Si Si O O O Si O Si Si O O Si Si Si O O O O O Si O O O O O O O O Si O O O Si O O O O O O O O Si O O O Si Si O Si Si Si O Si O Si O O O O O Hf O O O Hf O Hf O O O O O O O Hf O O O Hf Hf O O O O Hf O O O O O O Hf Hf O Hf O Hf O O Hf O O Hf Hf O O Hf O Hf O Hf O Hf O Hf O O Hf O Hf O O Hf O O O O O O O Hf Hf O O O Ho O O Al Al O Al Al O Al O O O O Al O Ho", "tags": "10101100000011110010110100110001001100111010000101011100101101001011011021122222121211221221222121211111111222211122211221121112221212122121121111111111111111111111", "positions_angstrom": [[9.855, 7.626, 10.848], [6.463, 9.793, 5.479], [8.43, 6.039, 12.481], [7.145, 3.904, 5.859], [5.762, 6.53, 12.673], [9.357, 0.805, 9.245], [5.062, 9.721, 6.317], [4.737, 3.018, 6.403], [2.286, 0.317, 6.396], [1.471, 7.931, 7.665], [6.609, 5.971, 8.752], [3.157, 4.156, 8.133], [1.897, 5.193, 12.268], [9.799, 7.008, 12.327], [1.306, 8.18, 9.251], [1.787, 3.786, 13.099], [5.326, 6.929, 8.377], [5.747, 4.28, 6.594], [3.133, 6.062, 12.858], [3.699, 2.698, 7.592], [0.439, 8.811, 10.465], [4.789, 2.613, 11.414], [3.79, 0.089, 5.76], [6.037, 2.95, 12.368], [8.681, 3.822, 6.427], [6.807, 9.943, 8.746], [10.02, 10.066, 9.998], [4.132, 8.139, 11.336], [4.597, 8.189, 6.207], [6.177, 4.528, 8.145], [0.676, 4.201, 8.771], [3.929, 1.805, 10.294], [8.748, 3.639, 8.047], [8.982, 10.395, 5.539], [0.534, 5.975, 12.558], [6.895, 6.003, 10.307], [1.889, 9.407, 7.108], [8.011, 6.479, 8.031], [9.769, 2.205, 9.966], [7.724, 0.716, 9.217], [2.141, 3.993, 9.438], [4.516, 2.015, 8.811], [4.228, 4.095, 17.686], [9.978, 0.842, 7.756], [9.97, 1.032, 6.14], [5.452, 10.163, 7.856], [8.366, 7.775, 5.716], [2.456, 2.532, 10.154], [2.732, 6.909, 7.413], [1.336, 9.207, 11.724], [0.962, 0.732, 5.532], [2.506, 5.078, 15.89], [0.548, 3.181, 15.583], [4.308, 7.164, 12.605], [9.45, 2.54, 5.78], [2.49, 1.681, 7.27], [5.436, 9.88, 12.699], [7.912, 9.303, 6.058], [4.98, 9.55, 11.194], [6.219, 9.329, 10.14], [9.066, 6.73, 6.771], [7.924, 5.15, 11.192], [4.341, 6.862, 7.068], [4.889, 5.607, 6.163], [1.596, 2.826, 14.376], [9.337, 5.275, 6.089], [9.737, 3.676, 9.299], [3.974, 0.233, 10.66], [0.046, 7.358, 7.101], [2.236, 5.017, 10.695], [9.256, 4.749, 10.396], [7.828, 9.237, 7.691], [9.456, 9.661, 21.813], [1.62, 3.14, 18.58], [5.66, 3.848, 13.677], [0.069, 0.911, 21.534], [6.788, 7.91, 22.904], [5.637, 2.661, 23.344], [4.197, 2.659, 21.824], [2.828, 9.652, 23.286], [6.608, 8.306, 18.434], [0.384, 6.161, 23.35], [5.656, 9.716, 15.797], [5.637, 6.164, 23.344], [8.732, 1.557, 15.398], [9.384, 2.636, 19.782], [6.789, 4.412, 22.91], [2.827, 6.156, 23.298], [4.05, 9.442, 19.548], [0.07, 4.409, 21.537], [9.454, 2.661, 21.816], [3.159, 6.974, 15.633], [2.791, 0.909, 21.339], [5.317, 4.409, 21.528], [2.828, 2.651, 23.302], [7.676, 5.858, 17.979], [9.455, 6.161, 21.812], [3.924, 2.507, 19.658], [0.385, 2.658, 23.353], [9.391, 6.129, 19.784], [1.472, 9.695, 18.786], [3.099, 2.667, 15.147], [0.025, 9.939, 15.796], [0.782, 4.595, 17.061], [2.769, 7.929, 19.172], [7.774, 6.777, 15.416], [8.293, 1.042, 19.173], [5.318, 7.907, 21.518], [4.2, 6.157, 21.823], [2.794, 7.897, 21.338], [8.076, 2.665, 23.282], [8.359, 7.764, 19.078], [7.783, 4.268, 15.19], [3.645, 8.022, 17.314], [1.537, 7.906, 22.923], [1.535, 4.406, 22.929], [8.045, 4.411, 21.325], [9.682, 0.84, 17.755], [6.543, 5.708, 14.292], [8.044, 0.915, 21.324], [6.785, 0.912, 22.907], [9.694, 8.277, 17.697], [2.312, 1.195, 18.865], [8.076, 9.662, 23.274], [5.353, 2.366, 18.136], [3.942, 6.29, 19.735], [7.132, 2.404, 14.904], [2.792, 4.399, 21.345], [0.386, 9.659, 23.351], [4.202, 9.657, 21.816], [6.46, 0.6, 18.306], [1.537, 0.907, 22.925], [3.893, 0.873, 17.532], [0.073, 7.912, 21.529], [8.405, 4.405, 19.203], [5.637, 9.661, 23.337], [8.077, 6.165, 23.276], [8.994, 9.695, 19.722], [8.047, 7.909, 21.322], [5.533, 2.675, 16.144], [9.381, 4.016, 17.506], [5.315, 0.911, 21.522], [3.03, 4.542, 19.231], [5.297, 9.479, 17.726], [1.031, 1.328, 14.152], [3.257, 10.371, 14.691], [1.522, 7.816, 15.115], [9.696, 7.877, 15.506], [9.82, 8.194, 13.4], [7.177, 3.804, 11.598], [3.017, 1.034, 15.936], [4.811, 9.639, 14.29], [4.924, 5.644, 15.443], [8.476, 5.352, 16.449], [4.134, 4.074, 15.88], [1.549, 1.08, 16.915], [0.073, 9.808, 17.642], [10.16, 5.903, 16.126], [4.143, 7.971, 14.063], [1.76, 5.924, 18.42], [6.789, 1.712, 13.078], [10.374, 1.296, 15.946], [6.96, 2.99, 19.022], [1.26, 9.625, 13.788]]}, "notes_on_the_results": {"known_limit": "Where our DFT code holds a lanthanide's 4f shell in the core, it uses pslibrary's PAW files with an added f projector. That projector was set by agreement with VASP, so a repeat in VASP isn't wholly independent. "}, "run_times": ["melt and quench of 2 cells with the learned potential PET-MAD, 64 runs (164 atoms): 3,241 to 6,886 s each on 4 vCPUs (AMD EPYC, Intel Xeon).", "r²SCAN relaxation in our DFT code, 128 runs (164 atoms): 120 to 968 s each on 16 vCPUs (AMD EPYC, Intel Xeon).", "HSE06 single point in our DFT code, 4 runs (164 atoms): 566 to 756 s each on 16 vCPUs (AMD EPYC, Intel Xeon)."]}